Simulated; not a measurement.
{"formula": "Ba6UO8", "space_group": "Fm-3m", "property": "orbital make-up of the electronic states", "method": {"name": "r²SCAN+U (U = 1 eV on uranium), with Löwdin's projections of the states", "program": "dft", "known_error": "We haven't tested it with a U on an f shell, and without a U another choice of orbitals often changes a share by 10 to 60% of itself, and typically moves a centre by 0.1 eV, or by 0.3 for an early metal's d and 0.7 for a metal's p."}, "notes": ["The DFT code projects the states on free atoms' orbitals, made orthogonal by Löwdin's method, and our own script averages over energy, so counts and shares are approximate.", "A shell's centre is the mean energy of the middle 80% of its filled states, over all its element's atoms, and its marks are the means around their 10% and 90% points. Its count includes its share of the bonds, so a formally empty shell has one too.", "What a shell has below the lowest energy that is counted, as in the 2s bands of N, O and F, is left out, so its count can be short.", "Energies are from the Fermi level, and states are counted down to −12 eV, or −17 for Ba 5p. A shell may have gaps between its marks, so its centre is a mean and needn't be a level. Weight in a distant band can pull a mark far out, and the centre too.", "The U lowers the filled states of the shell that it acts on and raises the empty ones, so these figures depend on its size.", "In reality the 5f states of U are much changed by spin–orbit coupling and by correlation, which are left out, so their figures are only a rough guide.", "Densities of states are of both spins, and are converged to about 5%, except beside narrow peaks and in dips. Those at the Fermi level are averaged over about 0.1 eV, so beside a steep edge they take in its tail.", "The rest of the states lies in shells that aren't named, such as most elements' outer s, or in no orbital, as between the atoms. Most metals' empty p shells aren't projected on, so their neighbours' counts and shares take in part of that weight.", "The empty d shell of Ba is projected on for the shares, and not for the counts.", "The d shells of Ba and U are wide enough to take in part of the neighbours' states, so their weight in the filled states and at the Fermi level can be too high.", "These states are calculated without spin–orbit coupling, which would split Ba 5p.", "The remaining notes are on the crystal's structure and ground state.", "The ground state's moments on uranium are the spins alone, without the orbital moments that spin–orbit coupling brings. The real moments on uranium, and their order, may be quite different, or they may vanish.", "r²SCAN+U can choose the wrong magnetic order, or give one to a crystal that really has none."], "caution": "The crystal's structure or ground state is in some doubt; see the notes after the results.", "structure": {"cell": {"a": 10.952}, "sites": [["Ba", "24d", 0, 0.25, 0.25], ["U", "4a", 0, 0, 0], ["O", "8c", 0.25, 0.25, 0.25], ["O", "24e", 0.1986, 0, 0]], "relaxed_in": "r²SCAN+U (U = 1 eV on uranium)", "starting_structure": "a guess, made by putting other elements into another crystal's structure, and relaxing or resizing it with learned potentials"}, "values": {"filled_shells": {"Ba 5p": {"electrons_per_atom": 5.8, "centre_eV": -14.37, "lower_mark_eV": -14.9, "upper_mark_eV": -13.9}, "U 6d": {"electrons_per_atom": 1.6, "centre_eV": -5.58, "lower_mark_eV": -5.9, "upper_mark_eV": -4.9}, "U 5f": {"electrons_per_atom": 2.6, "centre_eV": -3.25, "lower_mark_eV": -4.9, "upper_mark_eV": -1.4}, "O 2p": {"electrons_per_atom": 5.1, "centre_eV": -4.56, "lower_mark_eV": -5.6, "upper_mark_eV": -3.7}}, "states_at_the_fermi_level_per_eV_per_atom": 0.15, "mean_states_per_eV_per_atom_in_ranges_from_the_fermi_level": {"−1.5 to 0 eV": 0.045, "−0.3 to 0 eV": 0.11, "0 to 0.3 eV": 0.29, "0 to 1.5 eV": 0.72}, "shares_at_the_fermi_level_percent": {"Ba 5d": 74, "U 5f": 7, "O 2p": 4, "U 6d": 1, "the rest": 14}, "states_at_the_fermi_level_per_eV_per_atom_of_its_element": {"Ba 5d": 0.27, "U 6d": 0.029, "U 5f": 0.14, "O 2p": 0.011}}, "ground_state": {"method": "r²SCAN+U", "program": "dft", "energy_above_hull_meV_per_atom": 17, "magnetic_order": "ferromagnetic"}, "notes_on_the_results": {"notes": ["Within 1.5 eV of the Fermi level the density of states, per eV and atom and averaged over about 0.1 eV, is highest (1.61) at +1.30 eV. Unaveraged, it is under 0.002, as in a gap or a very light band, from about −1.78 to −0.63 eV.", "The remaining notes are on the crystal's structure and ground state.", "The electrons with a U may settle in several states, and this is the lowest that a search found in this cell.", "The crystal comes out as a metal with its U, which suits insulators: a U favours moments, and an order of charges or orbitals that would open a gap can be missed."]}, "run_times": {"this_property": ["r²SCAN+U single point with density of states, 2 runs (15 atoms, 6×6×6 k-mesh, 11×11×11 k-mesh for the density of states, spin-polarised): 54 to 55 s each on 16 vCPUs (Intel Xeon).", "Of these, the runs added for the analysis of the shells (methods run: r²SCAN+U) used 15 vCPU-minutes.", "Of these, the runs added for the analysis of the Fermi level (methods run: r²SCAN+U) used 14 vCPU-minutes.", "A calculation may also rest on runs that weren't added for it."]}}